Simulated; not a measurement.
{"formula": "BaEr2CuO5", "space_group": "Pnma", "property": "the electronic and static permittivities, Born charges and optical vibrations at Γ", "method": {"name": "the dielectric response, starting from the crystal as relaxed in PBE", "program": "Our DFT code and perhaps", "run_in": "PBE", "as_run": ["Our DFT code calculated the response to a field by perturbation theory in PBE, for the relaxed crystal, in its magnetic order and averaged over that order's domains."], "by_quantity": ["birefringence: PBE, of the electrons alone, at long wavelengths; in size", "refractive index: PBE, of the electrons alone, at long wavelengths"], "in_general": "Perturbation theory gives the electronic permittivity and, except in most magnets, the Born charges. Where it can't take the ground state's functional, another stands in. Harmonic vibrations give the ions' part. Against measurements, r²SCAN's electronic permittivity was typically 5% off (HSE06's 2%), at worst 31% high or 66% low, and the top frequency 3%. Across 120 crystals, r²SCAN's static permittivity was typically 4% off below 20, and 21% above. Our DFT code gives the electrons' response and force constants. A repeat uses VASP. Our own scripts take slopes where runs give only forces or Berry phases, impose symmetry and sum rules, find the modes, and apply Gonze and Lee's formulas.", "caveats": ["In our tests r²SCAN's ε∞ was 7% above measurement in GaAs, but 29% in Cu₂O, whose band edge has d states.", "Our PAW files hold the 4f electrons of Er in the core, as those of a trivalent ion, so its 4f moments and levels are left out unless a method treats that shell by name."]}, "caution": "Some of these results are doubtful; see the notes after them.", "values": {"electronic_permittivity": 6.41, "static_permittivity": null, "refractive_index": 2.533, "birefringence": 0.534, "lowest_optical_vibration_at_Γ_in_cm⁻¹": null, "highest_vibration_at_Γ_without_the_longitudinal_shift_in_cm⁻¹": null, "highest_vibration_at_Γ_with_the_longitudinal_shift_in_cm⁻¹": null}, "structure": {"cell": {"a": 12.148, "b": 5.658, "c": 7.173}, "sites": [["Ba", "4c", 0.0955, 0.25, 0.0683], ["Er", "4c", 0.2132, 0.25, 0.6132], ["Er", "4c", 0.4261, 0.25, 0.8969], ["Cu", "4c", 0.339, 0.25, 0.2813], ["O", "4c", 0.4004, 0.25, 0.5851], ["O", "8d", 0.0683, -0.0045, 0.6599], ["O", "8d", 0.2279, 0.0027, 0.3563]], "relaxed_in": "PBE", "starting_structure": "a measured one from the Crystallography Open Database"}, "notes_on_the_results": {"notes": ["Our DFT code calculated the response to a field by perturbation theory in PBE, for the relaxed crystal, in its magnetic order and averaged over that order's domains.", "Electronic permittivity ε∞, with the ions held: 6.95 along a, 7.46 along b and 4.83 along c, with a mean of 6.41. Well below the gap and above the vibrations, the mean gives a refractive index of 2.533, and the birefringence is 0.534. In PBE, whose gaps are usually too narrow, the least direct gap is only 0.85 eV, so the index and the figures that follow from it may be too large. In our tests r²SCAN's ε∞ was 7% above measurement in GaAs, but 29% in Cu₂O, whose band edge has d states.", "Born charges in e, as means over directions, with their range over an element's sites: Ba +2.83, Er +3.64 to +4.15, Cu +1.49, O −2.63 to −2.36.", "The run for the vibrations at Γ was stopped at our time limit, so neither they nor the static permittivity are given."], "on_the_method": {"caveats": ["In PBE, whose gaps are usually too narrow, the least direct gap is only 0.85 eV, so the index and the figures that follow from it may be too large."]}}, "run_times": {"this_calculation": ["Our DFT code, PBE DFPT Γ-point phonons, permittivity and Born charges with their ground state, unfinished (72 atoms, 32 k-points, spin-polarised): 15 h on 32 vCPUs (Intel Xeon).", "Our DFT code, PBE DFPT permittivity and Born charges with their ground state (72 atoms, 32 k-points, 144-point k-mesh for the field's response in a reduced basis, spin-polarised): 43 min on 32 vCPUs (AMD EPYC).", "Together these used 503 vCPU-hours."]}}